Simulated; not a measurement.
{"formula": "Nb2RhPt", "space_group": "I4/mmm", "property": "optical response and colour of a metal", "method": {"name": "r²SCAN", "program": "dft", "known_error": "In our tests on 21 metals, its reflectance near 633 nm missed the measured one by 4 percentage points in the median, but by 19 to 28 in copper, TiN and AuAl₂, and in an earlier test by 38 in VN."}, "notes": ["The spectrum is that of independent particles, without local fields or spin–orbit coupling. The free electrons' damping isn't calculated, but taken as 0.1 eV. The transitions between bands are smeared by 0.1 eV, and their lifetimes, which would smooth peaks and dips, are left out.", "A reflectance is a flat surface's at normal incidence, and the colour is that of its mirror reflection in daylight. They and ε are means over polarisations. The film is free-standing and has that mean ε, and the sunlight is AM1.5G. The sphere is far smaller than the wavelength, and a value for a range is a mean over photon energy.", "The lowest plasmon is taken as the first energy at which ε₁ rises through zero with an ε₂ under 2, or under 5 if that zero is sharp. The strongest peak of energy loss can lie far higher. Over 8 eV ε₁ often grazes zero, so the plasmon can be many eV wide, and another zero could have counted. Its energy hasn't been tested against measurement."], "values": {"unscreened_plasma_energy_of_free_electrons_eV": 7.12, "least_unscreened_plasma_energy_over_polarisations_eV": 7.06, "polarisation_of_plasmon_and_onset": "none, as they are those of the mean ε", "lowest_plasmon_eV": 13.03, "interband_onset_eV": null, "reflectance_percent": {"450 nm": 58, "550 nm": 64, "633 nm": 63, "650 nm": 63}, "permittivity_at_633_nm": {"ε1": -4.2, "ε2": 36}, "interband_ε2": {"0.5 eV": 22, "0.75 eV": 17, "1 eV": 20, "1.25 eV": 24, "1.5 eV": 32, "2 eV": 35, "3 eV": 18, "5 eV": 13}, "plasmonic_quality_−ε1/ε2_at_633_nm": 0.12, "colour_CIELAB": {"L*": 84, "a*": -2, "b*": 4, "C*": 5}, "sunlight_absorbed_by_an_opaque_piece_percent": 35, "daylight_through_a_10_nm_film_percent": 13, "width_of_hyperbolic_range_eV": 0.0, "absorption_of_a_small_sphere_in_water_um2_per_um3": {"400 to 700 nm": 11, "700 to 1350 nm": 4.6}, "mean_interband_ε2_from_800_to_2500_nm": 22}, "structure": {"cell": {"a": 3.987, "c": 7.99}, "sites": [["Nb", "4d", 0, 0.5, 0.25], ["Rh", "2a", 0, 0, 0], ["Pt", "2b", 0, 0, 0.5]], "relaxed_in": "r²SCAN", "starting_structure": "a calculated one from the Alexandria database"}, "ground_state": {"method": "r²SCAN", "program": "dft", "energy_above_hull_meV_per_atom": 0, "magnetic_order": "none"}, "notes_on_the_results": {"notes": ["The free electrons' plasma energy is 7.12 eV (7.1 across c and 7.2 along c). The mean ε₁ first rises through zero at 1.29 eV, but with an ε₂ of 27 that is too damped to count as a plasmon. The lowest zero that is sharp, or has little loss, is the plasmon at 13.03 eV.", "Up to 8 eV, the mean ε₂ of the transitions between bands has a local peak of 38 at 1.8 eV. It is already over 1 at 0.3 eV, the lowest energy that is looked at, so no onset is given. A clear window, in which it stays under 1 just above the plasmon, is looked for only where the plasmon lies under 5 eV.", "At 633 nm, by axis, ε is −7.7 + 44i across c and 2.8 + 21i along c. Depending on the polarisation, it reflects 68% across c and 53% along c, a contrast of 16 points by the unrounded values.", "The absorption of a small sphere of it in water has no strong, clear peak between 0.5 and 5 eV, but rises to 43 μm² per μm³ by 5 eV. The sphere's plasmon needs ε₁ near −3.5 and a small ε₂.", "From 2.72 eV to 4.75 eV, ε₁ is negative for one polarisation and positive for another, and that is the widest of several such stretches. But to count as hyperbolic it has to be larger in size than ε₂ in both, and no such range is 0.05 eV wide. Within that stretch it comes nearest at 3.68 eV, where ε is −6.0 + 17i across c and 3.9 + 15i along c."]}, "run_times": {"this_property": ["r²SCAN single point with independent-particle optics (4 atoms, 972 k-points, 40 empty bands, k·p interpolation between the k-points): 5.6 min on 4 vCPUs (AMD EPYC)."]}}